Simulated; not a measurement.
{"material": "Cu(111) on ZnWO₄(010) (wolframite structure)", "family": "metal films on oxides and halides", "design": {"metal": "Cu(111)", "substrate": "ZnWO4(010)"}, "interface": "Cu(111) on ZnWO₄(010) (wolframite structure)", "metal_structure": "fcc", "model": "A clean film on a clean face, at 0 K. It is strained to a common cell with at least six of its atoms to a layer, and never to a smaller one or a multiple of that, even where the two lattices match, so it usually meets the face at many different sites. The work of adhesion is the work to part them, or twice the metal's surface energy if that is less. The contact angle follows from it by the Young–Dupré equation.", "method": "r²SCAN+rVV10 with PAW at 450 eV, in the DFT code. The learned potential PET-MAD searched for the face's reconstruction and the film's placing, and DFT relaxed the lowest that it found, with the ceramic's lower half held and the film's outer layers rigid. There is no dipole correction. Each material's crystal and surface energy, and an insulator's band edges, were calculated once beforehand, and aren't among this design's timed runs.", "check_against_measurements": {"summary": "The work of adhesion was compared with published wetting, mostly read at second hand (Harding 1970, Ogino 1973, Li 1992, Gladkikh 2015, and others). Nearly all is of liquid drops, whose works were divided by 0.78, the median ratio of the liquids' measured tensions to the calculated surface energies. On 46 pairs, changes were 0.73 J/m² off, against 0.84 for predicting none, but changes of substrate alone were no better than predicting none, and Fe, Co and Ni on silica came out about 1 J/m² too low. So the least change is supported only for a change of metal. A single contact angle, fitted to all pairs, does better, at 0.60. Pairs that reacted in the laboratory were left out, though some are allowed here, such as Ti on MgO. The angle was not scored, and the height and the barrier are unchecked. Three pairs that were found later, on Y₂O₃ and BaTiO₃, were missed by 0.4 to 0.6 J/m², and leave those figures nearly as they are. Only 16 of the listed crystals were compared, so the rest are unchecked, as are films of Sb, Bi and compounds.", "properties": {"work of adhesion": {"bar": "missed, with an error in a change of 0.73 J/m² where at most 0.45 was allowed, and 73% of signs right where 80% were needed", "least_change_taken_as_resolved": "0.8 J/m²"}}, "failed": {"a work of adhesion's change between two substrates": "an error in a change of 0.68 J/m², against a bar of 0.45 and 0.60 for predicting no change"}}, "warnings": ["A barrier below about 1 eV may be no barrier at all, since r²SCAN's Fermi level stops near its own conduction edge, which lies up to 0.8 eV below HSE06's.", "There is no Hubbard U, and no spin unless the metal is a magnet, so electrons that pass to the oxide's cations are poorly described."], "work_of_adhesion_J_per_m2": 0.78, "work_to_part_J_per_m2": 0.78, "work_to_part_before_sides_relax_J_per_m2": 1.06, "work_to_part_by_PET_MAD_J_per_m2": 0.47, "given_back_as_sides_relax_J_per_m2": {"film": 0.03, "ceramic": 0.25}, "contact_angle_degrees": 126, "metal_surface_energy_J_per_m2": 1.85, "ceramic_surface_energy_mean_of_both_faces_J_per_m2": 0.68, "first_layer_above_highest_ceramic_atom_angstrom": 2.1, "first_layer_to_nearest_ceramic_atom": {"Cu–O": {"least_angstrom": 2.11, "mean_angstrom": 2.54, "film_atoms": 13, "film_atoms_near_the_least": 6, "near_means_within_angstrom": 0.35}, "Cu–Zn": {"least_angstrom": 2.54, "mean_angstrom": 3.1, "film_atoms": 13, "film_atoms_near_the_least": 4, "near_means_within_angstrom": 0.35}, "Cu–W": {"least_angstrom": 3.43, "mean_angstrom": 3.81, "film_atoms": 13, "film_atoms_near_the_least": 8, "near_means_within_angstrom": 0.35}}, "in_the_top_angstrom_of_a_cell_of_the_bare_face": "2 O and 1 Zn", "area_angstrom2": 68.5, "film_principal_strains": [0.0172, -0.0569], "angle_as_laid_between_film_shortest_in_plane_bond_and_face_shortest_repeat_degrees": 8.6, "k_mesh": [4, 3, 1], "electron_barrier_with_HSE06_edges_eV": 0.74, "ceramic_HSE06_gap_on_its_mesh_eV": 4.42, "barrier_range_over_the_middle_atoms_eV": 0.09, "barrier_definition": "The bulk's HSE06 conduction edge, lined up on the electrostatic potential at the slab's middle atoms, less the slab's r²SCAN+rVV10 Fermi level. The range is the span of those atoms' line-ups. That span is between single sites of a thin, relaxed slab, and isn't the mean's error. In 173 test designs the innermost atoms alone moved the mean by at most about 0.25 eV.", "bulk_HSE06_and_r2SCAN_edges_seconds_on_16_CPUs": 89, "crystals": ["ZnWO₄ is indexed in P2/c, with a = 4.657 Å, b = 5.696 Å, c = 4.901 Å, β = 90.5°, as DFT relaxed it. It started from the Crystallography Open Database's entry 1520641, which PET-MAD relaxed first."], "structure_relaxed_by_PET_MAD": {"cell_angstrom": [[-4.863, -4.657, 0.0], [4.977, -9.314, 0.0], [0.0, 0.0, 29.387]], "elements": ["O", "O", "O", "O", "O", "O", "Zn", "Zn", "Zn", "W", "W", "W", "O", "O", "O", "O", "O", "O", "O", "O", "O", "O", "O", "O", "W", "W", "W", "Zn", "Zn", "Zn", "O", "O", "O", "O", "O", "O", "O", "O", "O", "O", "O", "O", "Zn", "Zn", "Zn", "W", "W", "W", "O", "O", "O", "O", "O", "O", "O", "O", "O", "O", "O", "O", "W", "W", "W", "Zn", "Zn", "Zn", "O", "O", "O", "O", "O", "O", "Cu", "Cu", "Cu", "Cu", "Cu", "Cu", "Cu", "Cu", "Cu", "Cu", "Cu", "Cu", "Cu", "Cu", "Cu", "Cu", "Cu", "Cu", "Cu", "Cu", "Cu", "Cu", "Cu", "Cu", "Cu", "Cu", "Cu", "Cu", "Cu", "Cu", "Cu", "Cu", "Cu", "Cu", "Cu", "Cu", "Cu", "Cu", "Cu", "Cu", "Cu", "Cu", "Cu", "Cu", "Cu", "Cu", "Cu", "Cu", "Cu", "Cu", "Cu", "Cu"], "positions_angstrom": [[-2.04, -8.113, 5.503], [-2.078, -3.456, 5.503], [2.861, -8.113, 5.503], [-0.279, -5.847, 5.5], [-0.317, -1.19, 5.5], [-0.241, -10.504, 5.5], [1.272, -4.651, 6.032], [-3.629, -4.651, 6.032], [1.31, -9.308, 6.032], [-1.161, -6.977, 6.558], [-1.199, -2.32, 6.558], [-1.122, -11.633, 6.558], [0.309, -3.357, 7.081], [0.385, -12.67, 7.081], [0.347, -8.014, 7.081], [-2.671, -5.949, 7.081], [2.268, -10.606, 7.081], [2.23, -5.949, 7.081], [-0.248, -5.97, 8.253], [-0.286, -1.313, 8.253], [-0.21, -10.627, 8.253], [-2.083, -7.998, 8.256], [-2.121, -3.341, 8.256], [2.818, -7.998, 8.256], [-3.616, -6.988, 8.725], [1.323, -11.645, 8.725], [1.285, -6.988, 8.725], [-1.186, -4.659, 9.477], [3.753, -9.316, 9.477], [-1.148, -9.316, 9.477], [-2.878, -5.79, 9.826], [2.062, -10.447, 9.826], [2.024, -5.79, 9.826], [0.503, -3.523, 9.826], [0.579, -12.837, 9.826], [0.541, -8.18, 9.826], [-1.91, -8.178, 11.25], [-1.948, -3.521, 11.257], [2.998, -8.173, 11.259], [-0.43, -5.784, 11.249], [-0.474, -1.131, 11.258], [-0.391, -10.439, 11.257], [1.264, -4.656, 11.491], [-3.645, -4.65, 11.483], [1.309, -9.317, 11.482], [-1.168, -6.983, 12.338], [-1.209, -2.33, 12.351], [-1.123, -11.636, 12.35], [0.345, -3.336, 12.803], [0.428, -12.643, 12.802], [0.387, -7.992, 12.779], [-2.723, -5.962, 12.779], [2.214, -10.62, 12.803], [2.182, -5.961, 12.803], [-0.279, -5.949, 14.018], [-0.307, -1.286, 14.018], [-0.236, -10.602, 14.038], [-2.056, -8.0, 14.022], [-2.094, -3.338, 14.036], [2.842, -8.001, 14.023], [1.263, -2.29, 14.392], [1.326, -11.616, 14.418], [1.271, -6.988, 14.387], [-1.145, -4.622, 15.234], [3.763, -9.298, 15.198], [-1.182, -9.32, 15.247], [-2.85, -5.772, 15.537], [2.106, -10.472, 15.579], [1.981, -5.837, 15.592], [0.538, -3.442, 15.585], [0.552, -12.781, 15.563], [0.528, -8.168, 15.531], [-0.319, -15.872, 17.742], [-0.673, -18.412, 17.773], [-1.846, -11.952, 17.725], [-2.211, -14.463, 17.597], [-2.543, -16.97, 17.754], [1.965, -14.813, 17.589], [-3.416, -8.018, 17.623], [-3.732, -10.502, 17.609], [-4.128, -13.026, 17.59], [0.364, -10.868, 17.739], [0.045, -13.372, 17.581], [-1.13, -6.927, 17.739], [-1.487, -9.414, 17.784], [0.496, -14.706, 19.718], [0.121, -17.22, 19.781], [-1.072, -10.794, 19.795], [-1.419, -13.312, 19.716], [-1.784, -15.792, 19.768], [-2.144, -18.329, 19.766], [-2.619, -6.857, 19.716], [-2.98, -9.354, 19.741], [-3.326, -11.869, 19.712], [-3.667, -14.35, 19.719], [0.826, -12.225, 19.752], [-5.199, -10.433, 19.769], [-0.698, -8.272, 19.79], [1.27, -13.575, 21.831], [0.914, -16.083, 21.831], [-0.27, -9.635, 21.831], [-0.627, -12.142, 21.831], [-0.983, -14.65, 21.831], [-1.34, -17.158, 21.831], [-1.81, -5.694, 21.831], [-2.167, -8.202, 21.831], [-2.523, -10.71, 21.831], [-2.88, -13.217, 21.831], [-3.236, -15.725, 21.831], [-4.42, -9.277, 21.831], [-4.777, -11.784, 21.831], [-0.47, -15.963, 23.886], [-0.826, -18.471, 23.886], [-2.01, -12.023, 23.886], [-2.366, -14.53, 23.886], [-2.723, -17.038, 23.886], [1.784, -14.889, 23.886], [-3.55, -8.082, 23.886], [-3.907, -10.59, 23.886], [-4.263, -13.098, 23.886], [0.243, -10.948, 23.886], [-0.113, -13.456, 23.886], [-1.297, -7.008, 23.886], [-1.654, -9.515, 23.886]]}, "structure_relaxed_by_DFT": {"cell_angstrom": [[-4.863, -4.657, 0.0], [4.977, -9.314, 0.0], [0.0, 0.0, 29.387]], "elements": ["O", "O", "O", "O", "O", "O", "Zn", "Zn", "Zn", "W", "W", "W", "O", "O", "O", "O", "O", "O", "O", "O", "O", "O", "O", "O", "W", "W", "W", "Zn", "Zn", "Zn", "O", "O", "O", "O", "O", "O", "O", "O", "O", "O", "O", "O", "Zn", "Zn", "Zn", "W", "W", "W", "O", "O", "O", "O", "O", "O", "O", "O", "O", "O", "O", "O", "W", "W", "W", "Zn", "Zn", "Zn", "O", "O", "O", "O", "O", "O", "Cu", "Cu", "Cu", "Cu", "Cu", "Cu", "Cu", "Cu", "Cu", "Cu", "Cu", "Cu", "Cu", "Cu", "Cu", "Cu", "Cu", "Cu", "Cu", "Cu", "Cu", "Cu", "Cu", "Cu", "Cu", "Cu", "Cu", "Cu", "Cu", "Cu", "Cu", "Cu", "Cu", "Cu", "Cu", "Cu", "Cu", "Cu", "Cu", "Cu", "Cu", "Cu", "Cu", "Cu", "Cu", "Cu", "Cu", "Cu", "Cu", "Cu", "Cu", "Cu"], "positions_angstrom": [[-2.04, -8.113, 5.503], [-2.078, -3.456, 5.503], [2.861, -8.113, 5.503], [-0.279, -5.847, 5.5], [-0.317, -1.19, 5.5], [-0.241, -10.504, 5.5], [1.272, -4.651, 6.032], [-3.629, -4.651, 6.032], [1.31, -9.308, 6.032], [-1.161, -6.977, 6.558], [-1.199, -2.32, 6.558], [-1.122, -11.633, 6.558], [0.309, -3.357, 7.081], [0.385, -12.67, 7.081], [0.347, -8.014, 7.081], [-2.671, -5.949, 7.081], [2.268, -10.606, 7.081], [2.23, -5.949, 7.081], [-0.248, -5.97, 8.253], [-0.286, -1.313, 8.253], [-0.21, -10.627, 8.253], [-2.083, -7.998, 8.256], [-2.121, -3.341, 8.256], [2.818, -7.998, 8.256], [-3.616, -6.988, 8.725], [1.323, -11.645, 8.725], [1.285, -6.988, 8.725], [-1.186, -4.659, 9.477], [3.753, -9.316, 9.477], [-1.148, -9.316, 9.477], [-2.878, -5.79, 9.826], [2.062, -10.447, 9.826], [2.024, -5.79, 9.826], [0.503, -3.523, 9.826], [0.579, -12.837, 9.826], [0.541, -8.18, 9.826], [-1.912, -8.176, 11.216], [-1.945, -3.519, 11.217], [2.991, -8.174, 11.219], [-0.424, -5.79, 11.214], [-0.464, -1.134, 11.218], [-0.39, -10.446, 11.214], [1.263, -4.654, 11.536], [-3.638, -4.652, 11.525], [1.303, -9.315, 11.528], [-1.167, -6.984, 12.322], [-1.205, -2.327, 12.327], [-1.128, -11.639, 12.325], [0.343, -3.337, 12.772], [0.421, -12.65, 12.758], [0.38, -7.997, 12.752], [-2.713, -5.964, 12.75], [2.223, -10.625, 12.76], [2.188, -5.964, 12.769], [-0.274, -5.948, 13.98], [-0.315, -1.289, 13.98], [-0.238, -10.607, 13.978], [-2.055, -8.004, 13.985], [-2.094, -3.35, 13.983], [2.846, -8.01, 13.98], [1.258, -2.301, 14.383], [1.321, -11.636, 14.387], [1.278, -6.988, 14.381], [-1.161, -4.633, 15.234], [3.748, -9.311, 15.217], [-1.16, -9.324, 15.24], [-2.864, -5.78, 15.509], [2.069, -10.485, 15.535], [1.999, -5.851, 15.567], [0.535, -3.438, 15.568], [0.562, -12.79, 15.529], [0.537, -8.164, 15.512], [-0.336, -15.858, 17.705], [-0.696, -18.386, 17.746], [-1.862, -11.926, 17.697], [-2.221, -14.434, 17.608], [-2.559, -16.942, 17.74], [1.942, -14.784, 17.6], [-3.424, -7.999, 17.648], [-3.768, -10.486, 17.632], [-4.146, -13.01, 17.602], [0.354, -10.847, 17.719], [0.023, -13.351, 17.573], [-1.154, -6.911, 17.698], [-1.507, -9.404, 17.76], [0.496, -14.711, 19.701], [0.121, -17.221, 19.756], [-1.07, -10.791, 19.775], [-1.413, -13.304, 19.712], [-1.779, -15.793, 19.759], [-2.142, -18.325, 19.755], [-2.614, -6.855, 19.714], [-2.976, -9.355, 19.739], [-3.322, -11.87, 19.701], [-3.666, -14.355, 19.714], [0.829, -12.221, 19.727], [-5.202, -10.433, 19.748], [-0.696, -8.27, 19.767], [1.274, -13.59, 21.81], [0.918, -16.098, 21.81], [-0.266, -9.65, 21.81], [-0.622, -12.157, 21.81], [-0.979, -14.665, 21.81], [-1.336, -17.172, 21.81], [-1.806, -5.709, 21.81], [-2.163, -8.217, 21.81], [-2.519, -10.724, 21.81], [-2.876, -13.232, 21.81], [-3.232, -15.74, 21.81], [-4.416, -9.292, 21.81], [-4.773, -11.799, 21.81], [-0.466, -15.978, 23.865], [-0.822, -18.486, 23.865], [-2.006, -12.038, 23.865], [-2.362, -14.545, 23.865], [-2.719, -17.053, 23.865], [1.788, -14.904, 23.865], [-3.546, -8.097, 23.865], [-3.903, -10.605, 23.865], [-4.259, -13.112, 23.865], [0.247, -10.963, 23.865], [-0.109, -13.471, 23.865], [-1.293, -7.023, 23.865], [-1.649, -9.53, 23.865]]}, "run_times": ["search of a film's placings with PET-MAD (124 atoms): 97 s on 16 vCPUs (Intel Xeon).", "r²SCAN+rVV10 relaxation of a slab, 5 runs (52 to 124 atoms): 30 to 351 s each on 16 vCPUs (AMD EPYC, Intel Xeon).", "r²SCAN+rVV10 levels of a slab (124 atoms): 276 s on 16 vCPUs (Intel Xeon)."]}